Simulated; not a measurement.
{"subject": "Diffusion of one Mn adatom on Rh(111)", "series": ["Adatoms on Rh(111), in which the adatom changes", "Mn adatoms on metals' close-packed faces, in which the substrate's metal changes"], "substrate": "The cell has Rh₆₄ and one adatom, in 10.69 × 10.69 Å at 60°, and is 22.1 Å high. It was cut from the fcc crystal (a = 3.780 Å in PBEsol), with close-packed rows along x, and its lowest 32 atoms are held. The clean slab was relaxed in each semilocal method, also from one random shake, which found nothing lower by over 0.02 eV. No other reconstruction was tried, whatever the real face does.", "method": {"PBEsol": "Plane-wave PAW in the DFT code, with a cutoff of 420 eV (the middle of a smooth one), 3 × 3 k-points centred on Γ, Gaussian smearing of 0.15 eV extrapolated to zero, and a dipole correction. Spin is collinear, with a free moment. Each site and saddle is converged to 0.03 eV/Å on DFT's own forces, and each saddle's DFT curvature along its path is negative or nearly zero, unless a doubt says otherwise. Forces had an SCF tolerance of 1e-6 eV an atom, which is looser than the default. Each energy had the default, and the program's search for lower electronic states. In a magnetic slab that search keeps the order of the slab's moments.", "r²SCAN+rVV10": "Converged in the same way at its own lattice constant (+0.2%), with a cutoff of 510 eV. Its points began at PBEsol's, and it had no search of its own for other sites or paths.", "RPBE": "Converged in the same way at its own lattice constant (+1.9%), with a cutoff of 420 eV. Its points began at PBEsol's, and it had no search of its own for other sites or paths.", "search": "The learned potential PET-OMat-S v1.0.0, corrected to this case's 9 PBEsol points, proposed the structures. From 6 unlike places it found 2 sites and traced 2 paths between sites, and 4 exchanges with one surface atom, of which DFT followed the lowest if it came within about 0.6 eV of the hops. Every energy here is DFT's, but which sites a saddle joins, and the stability of each point in other directions, rest on that corrected potential. An exchange that DFT didn't follow can still end far below the adatom's lowest site.", "left_out": "The energies have no zero-point or thermal part, and no spin–orbit coupling. The cell is neutral, and the surface has no defects but those named."}, "known_errors": ["Against 87 measured barriers on flat faces, mostly of metals, r²SCAN+rVV10's median error is 26% (0.08 eV), more often too high than too low, which misses our mark of 20%. Between cases that share an adatom or a substrate and differ by over 0.1 eV, it has the right order in 169 of 186 pairs, with a mean error of 47% of the mean difference. The measurements have errors too, and those of different laboratories sometimes differ severalfold. On the 67 that all three have, the median errors are 25% in r²SCAN+rVV10, 26% in PBEsol and 19% in RPBE.", "Against 26 measured adsorption energies of metal atoms, nearly all on metals, r²SCAN+rVV10's median error is 26% (0.53 eV; always guessing the measured median gives 15%), and it binds too strongly in 21. That misses our mark of 10%.", "A harder search from other starts, begun on another potential, was made for 24 random cases of this sort. It changed none of 31 barriers by over 0.03 eV, and 2 more had a value in only one of the searches. Rearranged structures are only met by chance, and it met one over 0.1 eV below the usual search's lowest in 1 of those cases. In one its lowest site was 1.6 eV (20%) higher.", "In 15 random cases on flat metals, two more layers with a finer k-mesh and more vacuum changed barriers by a mean of 0.01 eV (2% of their mean size) and at most 0.03 eV, and adsorption energies by a mean of 0.04 eV (1% or less of their mean size) and at most 0.14 eV. In 1 case the larger cell gave no barrier. In one more the two cells' lowest sites were unlike structures, 2.8 eV apart.", "In 11 random cases on flat metals, a wider cell changed barriers by a mean of 0.01 eV (3% of their mean size) and at most 0.07 eV, and adsorption energies by a mean of 0.04 eV (1% of their mean size) and at most 0.11 eV. In one more the two cells' lowest sites were unlike structures, 1.1 eV apart."], "meanings": "An adsorption energy is from the clean slab and the free atom, and is negative where the atom binds. A barrier for hopping is the highest saddle on the lowest route that was found from the adatom's lowest site to a copy of it, less that site's energy. A structure counts as rearranged, and not as a site, if an atom of the slab has left its place, or if the adatom lies over 2 Å below where it would touch the slab from above (by covalent radii).", "doubts": ["Some of these results are doubtful; see the notes after them."], "energies_eV": {"barrier for hopping, in the easiest direction": {"PBEsol": 0.14, "r²SCAN+rVV10": 0.113, "RPBE": 0.113}, "adsorption energy": {"PBEsol": -3.982, "r²SCAN+rVV10": -3.719, "RPBE": -3.054}}, "agreement_between_methods": ["The barrier for hopping spans 0.027 eV among these 3 methods, or 22% of their mean size.", "The adsorption energy spans 0.928 eV among these 3 methods, or 26% of their mean size.", "They agree on the sign of each energy that more than one of them gives."], "rates_per_second": {"about": "At 25, 100, 250 and 400 °C, for crossing one copy of that saddle from the site that its barrier counts from, by transition-state theory with no tunnelling or recrossing. Every method takes PBEsol's prefactors, which treat the adatom alone, on a held slab, as a quantum harmonic oscillator. The prefactors haven't been checked against measurements, and an error of 0.1 eV in a barrier changes a rate 49-fold at 25 °C and 5.6-fold at 400 °C.", "hopping, in the easiest direction": {"prefactor": "2.2e12, 2.2e12, 2.2e12, 2.2e12 (from vibrations of 2.9, 3.0 and 6.0 THz at the site, and 3.9 and 6.2 THz across the saddle)", "note": "The barrier is under 3 kT from 250 °C in r²SCAN+rVV10 and RPBE, and from 400 °C in PBEsol. The motion is then no longer by separate hops, and the rate is only a scale.", "PBEsol": "9.4e9, 2.8e10, 9.8e10, 2.0e11", "r²SCAN+rVV10": "2.7e10, 6.5e10, 1.8e11, 3.1e11", "RPBE": "2.7e10, 6.5e10, 1.8e11, 3.1e11", "fastest_over_slowest": "2.9, 2.3, 1.8, 1.6"}}, "routes_in_PBEsol": {"barrier for hopping, in the easiest direction": "Routes of this height span the whole plane. On the corrected potential one of them has 2 moves, of 1.5 and 1.5 Å, and advances by (1.3, -2.3) Å."}, "sites_and_saddles_in_PBEsol": {"lowest site": {"place": "an hcp hollow (above an atom of the second layer)", "nearest_neighbours_A": "2 Rh at 2.44, 1 Rh at 2.45", "height_over_the_clean_slab's_outermost_atom_A": 1.87, "most_displaced_atom_of_the_slab": "Rh, by 0.06 Å", "adatom's_Bader_charge_e": 0.63, "adatom's_Hirshfeld_moment_muB": 4.16, "cell's_moment_muB": 3.96, "change_in_the_work_function_eV": -0.66, "atoms_around_the_adatom_A": "Mn 0.00 0.00 0.00; Rh 1.39 0.80 -1.85; Rh -1.39 0.80 -1.85; Rh 0.00 -1.60 -1.85; Rh 0.00 3.09 -1.86; Rh 2.68 -1.55 -1.86; Rh -2.68 -1.55 -1.86; Rh 0.00 0.00 -4.02"}, "saddle of the hop": {"energy_over_the_lowest_site_eV": 0.14, "place": "a bridge", "nearest_neighbours_A": "2 Rh at 2.37", "height_over_the_clean_slab's_outermost_atom_A": 1.91, "most_displaced_atom_of_the_slab": "Rh, by 0.08 Å", "adatom's_Bader_charge_e": 0.63, "adatom's_Hirshfeld_moment_muB": 4.23, "cell's_moment_muB": 3.99, "change_in_the_work_function_eV": -0.7, "adatom's_rough_share_of_the_motion_along_the_path": 0.97, "atoms_around_the_adatom_A": "Mn 0.00 0.00 0.00; Rh 0.76 -1.19 -1.91; Rh -0.65 1.25 -1.91; Rh -1.93 -1.11 -1.86; Rh 2.06 1.19 -1.86; Rh -3.29 1.20 -1.90; Rh -0.61 -3.45 -1.90; Rh 3.42 -1.13 -1.91; Rh 0.73 3.52 -1.91; Rh 0.73 0.42 -4.06"}, "other site 1": {"energy_over_the_lowest_site_eV": 0.055, "place": "an fcc hollow (above no atom of the second layer)", "nearest_neighbours_A": "3 Rh at 2.46", "height_over_the_clean_slab's_outermost_atom_A": 1.91, "most_displaced_atom_of_the_slab": "Rh, by 0.05 Å", "adatom's_Bader_charge_e": 0.64, "adatom's_Hirshfeld_moment_muB": 4.2, "cell's_moment_muB": 3.92, "change_in_the_work_function_eV": -0.7, "atoms_around_the_adatom_A": "Mn 0.00 0.00 0.00; Rh -1.37 -0.79 -1.88; Rh 1.37 -0.79 -1.88; Rh 0.00 1.58 -1.88; Rh -2.68 1.55 -1.89; Rh 0.00 -3.09 -1.89; Rh 2.68 1.55 -1.89"}}, "clean_surface": {"work_function_eV": {"PBEsol": 5.29, "r²SCAN+rVV10": 5.21, "RPBE": 4.95}, "top_layer's_d_band_centre_from_the_Fermi_level_eV": {"PBEsol": {"Rh": -1.87}}, "largest_Hirshfeld_moment_of_an_atom_muB": {"PBEsol": 0.0, "r²SCAN+rVV10": 0.5, "RPBE": 0.0}}, "free_atom": {"moment_muB": {"PBEsol": 5.0, "r²SCAN+rVV10": 5.0, "RPBE": 5.0}}, "notes_on_the_results": {"doubts": ["The clean slab is magnetic in r²SCAN+rVV10 (up to 0.50 μB on an atom), but not in PBEsol and RPBE. That magnetism may be an error of the functional, which its values then carry."]}, "run_times": ["r²SCAN+rVV10 relaxation of a bulk metal in the DFT code (1 atoms): 9 s on 8 vCPUs (AMD EPYC).", "r²SCAN+rVV10 relaxation of a clean slab (64 atoms): 1,197 s on 16 vCPUs (AMD EPYC).", "PBEsol relaxation of a bulk metal in the DFT code (1 atoms): 8 s on 8 vCPUs (AMD EPYC).", "PBEsol relaxation of a clean slab, 2 runs (64 atoms): 31 to 162 s each on 16 vCPUs (AMD EPYC).", "search for sites and paths on the learned potential PET-OMat-S v1.0.0 (65 atoms): 173 s on 8 vCPUs (AMD EPYC).", "PBEsol single points that steer the search in the DFT code, 3 runs (65 atoms): 73 to 147 s each on 16 vCPUs (AMD EPYC 9755, Intel Xeon 6975P-C).", "search for sites and paths on the learned potential PET-OMat-S v1.0.0, corrected to the DFT points so far, 3 runs (65 atoms): 61 to 145 s each on 8 vCPUs (AMD EPYC, Intel Xeon).", "PBEsol points that settle a minimum, and its search for lower states, in the DFT code, 2 runs (65 atoms): 234 to 347 s each on 16 vCPUs (AMD EPYC, Intel Xeon).", "PBEsol points that settle a saddle, and its search for lower states, in the DFT code (65 atoms): 192 s on 16 vCPUs (AMD EPYC).", "PBEsol single point of a clean slab, with the search for lower states, in the DFT code (64 atoms): 168 s on 16 vCPUs (AMD EPYC).", "PBEsol states of a free atom in the DFT code (1 atoms): 10 s on 8 vCPUs (AMD EPYC).", "PBEsol single points for the adatom's vibrations in the DFT code, 2 runs (65 atoms): 400 to 487 s each on 16 vCPUs (AMD EPYC 9755).", "r²SCAN+rVV10 single point of a clean slab, with the search for lower states, in the DFT code (64 atoms): 335 s on 16 vCPUs (AMD EPYC).", "r²SCAN+rVV10 states of a free atom in the DFT code (1 atoms): 39 s on 8 vCPUs (AMD EPYC).", "r²SCAN+rVV10 points that settle a minimum, and its search for lower states, in the DFT code, 2 runs (65 atoms): 730 to 969 s each on 16 vCPUs (AMD EPYC, Intel Xeon).", "r²SCAN+rVV10 points that settle a saddle, and its search for lower states, in the DFT code (65 atoms): 662 s on 16 vCPUs (AMD EPYC).", "RPBE relaxation of a bulk metal in the DFT code (1 atoms): 8 s on 8 vCPUs (AMD EPYC).", "RPBE relaxation of a clean slab, 2 runs (64 atoms): 42 to 255 s each on 16 vCPUs (AMD EPYC).", "RPBE single point of a clean slab, with the search for lower states, in the DFT code (64 atoms): 211 s on 16 vCPUs (AMD EPYC).", "RPBE states of a free atom in the DFT code (1 atoms): 13 s on 8 vCPUs (AMD EPYC).", "RPBE points that settle a minimum, and its search for lower states, in the DFT code, 2 runs (65 atoms): 221 to 227 s each on 16 vCPUs (AMD EPYC).", "RPBE points that settle a saddle, and its search for lower states, in the DFT code (65 atoms): 520 s on 16 vCPUs (Intel Xeon)."]}